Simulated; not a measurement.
{"formula": "Ir4Sn3Ge", "space_group": "Pm", "property": "electric field gradients and quadrupole couplings", "method": {"name": "r²SCAN", "program": "dft", "known_error": "These runs use's own PAW data, which differ from the ground state's."}, "notes": ["The gradients are for atoms at rest. Vzz is the tensor's principal value of largest size. A coupling is the size of eQVzz/h, for the isotope's tabulated quadrupole moment Q (Stone, IAEA, INDC(NDS)-0833, 2021). A site's number counts its element's sites in the structure's order.", "Spin–orbit coupling is left out, which can move the gradients at and beside Ir and Sn. In our tests it moved some heavy elements' by next to nothing, and Bi's in Bi₂Se₃ by over half."], "caution": "Some of these results are doubtful; see the notes after them.", "structure": {"cell": {"a": 5.661, "b": 3.915, "c": 6.668, "beta": 90.14}, "sites": [["Ir", "1a", 0, 0, 0], ["Ir", "1a", 0.4835, 0, 0.9683], ["Ir", "1b", 0.0057, 0.5, 0.4947], ["Ir", "1b", 0.4862, 0.5, 0.5374], ["Sn", "1a", 0.2718, 0, 0.3293], ["Sn", "1a", 0.7689, 0, 0.6568], ["Sn", "1b", 0.722, 0.5, 0.1675], ["Ge", "1b", 0.2185, 0.5, 0.8409]], "relaxed_in": "r²SCAN", "starting_structure": "a calculated one from the Open Quantum Materials Database"}, "values": {"sites": {"Ir1": {"Vzz_1e21_V_per_m2": -30.0, "asymmetry": 0.01, "Vzz_axis": "along a (towards a neighbouring Ir)", "isotope": "191Ir", "quadrupole_coupling_size_MHz": 592, "highest_NQR_line_MHz": 296}, "Ir2": {"Vzz_1e21_V_per_m2": -27.1, "asymmetry": 0.18, "Vzz_axis": "along a (towards a neighbouring Ir)", "isotope": "191Ir", "quadrupole_coupling_size_MHz": 535, "highest_NQR_line_MHz": 269}, "Ir3": {"Vzz_1e21_V_per_m2": -30.0, "asymmetry": 0.04, "Vzz_axis": "along a (towards a neighbouring Ir)", "isotope": "191Ir", "quadrupole_coupling_size_MHz": 592, "highest_NQR_line_MHz": 296}, "Ir4": {"Vzz_1e21_V_per_m2": -28.0, "asymmetry": 0.2, "Vzz_axis": "towards a neighbouring Ir", "isotope": "191Ir", "quadrupole_coupling_size_MHz": 552, "highest_NQR_line_MHz": 278}, "Sn1": {"Vzz_1e21_V_per_m2": 7.12, "asymmetry": 0.82}, "Sn2": {"Vzz_1e21_V_per_m2": 7.36, "asymmetry": 0.38}, "Sn3": {"Vzz_1e21_V_per_m2": 7.63, "asymmetry": 0.59}, "Ge": {"Vzz_1e21_V_per_m2": 5.02, "asymmetry": 0.09, "isotope": "73Ge", "quadrupole_coupling_size_MHz": 23.8, "highest_NQR_line_MHz": 3.97}}}, "ground_state": {"method": "r²SCAN", "program": "dft", "energy_above_hull_meV_per_atom": 45, "magnetic_order": "none"}, "notes_on_the_results": {"notes": ["By Löwdin's projections in the DFT code, Ir1's d orbitals hold 8.20 electrons, and dxy + dx²−y² − (dxz + dyz)/2 − dz² is +0.14, with z along the axis of Vzz; Ir3's d orbitals hold 8.23 electrons, and dxy + dx²−y² − (dxz + dyz)/2 − dz² is +0.16, with z along the axis of Vzz; Ir4's d orbitals hold 8.21 electrons, and dxy + dx²−y² − (dxz + dyz)/2 − dz² is +0.14, with z along the axis of Vzz. These counts move charge from anions to cations, so they compare only between sites with like neighbours, and to about 0.03 electron. A positive imbalance makes Vzz more positive, but uneven p orbitals, which aren't counted, often outweigh it.", "The gradient at Ir1, Ir2, Ir3 and Ir4 is less sure than the known error says.", "At Sn1, Sn2, Sn3 and Ge, a coarser mesh of k-points may change the gradient by up to a quarter, or by 0.04 × 10²¹ V/m² where it is small.", "Where the asymmetry is near 1, Vzz's sign and axis say little."]}, "run_times": {"this_property": ["r²SCAN single point with electric field gradients (8 atoms, 2,700 k-points): 57 s on 16 vCPUs (Intel Xeon).", "r²SCAN single point with electric field gradients on a coarser k-mesh as a check (8 atoms, 1,232 k-points): 3.9 min on 4 vCPUs (Intel Xeon).", "r²SCAN single point (8 atoms, 600 k-points): 21 s on 16 vCPUs (AMD EPYC).", "Together these used 36 vCPU-minutes."]}}